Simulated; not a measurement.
{"formula": "ZnZr6N4", "space_group": "Cmcm", "property": "Bader charges", "method": {"name": "r²SCAN, with Bader's analysis of the density", "program": "our DFT code", "known_error": "In our tests on over 100 crystals, our DFT code's and VASP's mean charges of an element differed by 0.01 e in the median, and by about 0.3 e at most, in perchlorates, where our DFT code's match a calculation with all the electrons."}, "notes": ["Sites are numbered by element in the order of the structure's list, and are given only where an element's atoms differ by 0.05 e or more.", "A Bader charge is not an oxidation state: in a salt it's usually smaller, and in an alloy it also counts how the atoms share the space.", "Our own script averages the atoms' charges, and gives any maximum of the density on a bond between two like atoms of a non-metal or metalloid to those atoms.", "Electrons between the atoms, as in an electride, count as an atom's unless the density has a maximum there."], "structure": {"cell": {"a": 3.319, "b": 11.044, "c": 17.141}, "sites": [["Zn", "4c", 0, 0.1588, 0.25], ["Zr", "4a", 0, 0, 0], ["Zr", "4c", 0, 0.8509, 0.25], ["Zr", "8f", 0, 0.2774, 0.0799], ["Zr", "8f", 0, 0.4631, 0.6497], ["N", "8f", 0, 0.0937, 0.6206], ["N", "8f", 0, 0.3617, 0.539]], "relaxed_in": "r²SCAN", "starting_structure": "a calculated one from the Alexandria database"}, "values": {"mean_charges_e": {"Zn": -1.77, "Zr": 1.6, "N": -1.96}, "charges_of_unlike_sites_e": {"Zr1": 1.88, "Zr2": 1.04, "Zr3": 1.84, "Zr4": 1.51}, "mean_basin_volumes_Å3": {"Zn": 23.0, "Zr": 13.8, "N": 12.8}}, "ground_state": {"method": "r²SCAN", "program": "our DFT code", "energy_above_hull_meV_per_atom": 18, "magnetic_order": "none"}, "run_times": {"this_property": ["Our DFT code, r²SCAN single point with Bader charges (22 atoms, 300 k-points): 25 s on 16 vCPUs (AMD EPYC)."]}}